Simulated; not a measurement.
{"formula": "Sr3GeO", "space_group": "Pnma", "property": "lattice thermal conductivity", "of": {"temperature_K": 600}, "method": {"name": "the phonons' Boltzmann equation with three-phonon, four-phonon and isotope scattering, and wave-like tunnelling between branches, on forces from r²SCAN+rVV10", "program": "The DFT code, phono3py 4.13 and FourPhonon 1.3, with our own scripts for the force constants", "known_error": "In our test of r²SCAN near 300 K on 7 crystals with such strongly damped phonons, it was typically a factor of 1.4 from the measured value, and mostly too low."}, "notes": ["The conductivity is a mean over directions, for the perfect lattice as it is at 0 K, whether or not that survives to this temperature.", "The force constants were fitted to the forces in 70 randomly displaced supercells, with Born charges found by perturbation theory with r²SCAN.", "The strongest bonds set the cubic forces' share, which says little of a loosely held atom.", "The carriers' medians are weighted by the heat that each mode carries, and that of the free path needn't be the product of the other two. These medians follow whichever modes still carry the heat, so more scattering can raise them.", "Branches are counted from the lowest at each wavevector.", "The phonons' mesh has 405 wavevectors, and a listed mode's share of the heat is that of all its equivalent wavevectors together. The modes nearest Γ also stand for the longer waves that the mesh misses, so their shares, and those of the lowest frequencies, depend on the mesh. The four-phonon rates are sampled at random, so the lifetime and share of a mode that is scattered mostly that way can be far off.", "Tunnelling between branches is in the conductivity, and is left out of the shares of the heat and of the medians. Tunnelling isn't calculated again for any figure in grains, with one isotope or without four-phonon scattering.", "The grains' walls are taken to scatter every phonon.", "Wavevectors q are in the reciprocal axes of the conventional cell."], "caution": "Some of these results are doubtful; see the notes after them.", "values": {"conductivity_W_per_m_K": 1.1, "conductivity_by_axis_W_per_m_K": {"a": 1.1, "b": 1.1, "c": 1.1}, "isotopically_pure_conductivity_W_per_m_K": 1.1, "conductivity_in_100_nm_grains_W_per_m_K": 0.97, "lattice_thermal_diffusivity_mm2_per_s": 0.68, "isochoric_heat_capacity_MJ_per_m3_K": 1.61, "heat_carriers": {"median_free_path_nm": 2.9, "median_speed_km_per_s": 2.0, "median_lifetime_ps": 1.8, "percent_of_heat_capacity_that_carries_half_the_heat": 2.1}, "frequency_below_which_heat_is_carried_cm-1": {"50%": 49, "90%": 203}, "percent_of_heat_by_frequency_cm-1": {"0 to 50": 50, "50 to 100": 26, "100 to 150": 9, "150 to 200": 5, "200 to 250": 1, "250 to 300": 4, "300 to 350": 5}, "percent_of_heat_by_branch": {"1": 19, "2": 20, "3": 9, "4": 2, "5": 3, "6": 2, "7 to 60": 45}, "modes_that_carry_the_most_heat": [{"branch": 2, "at": "q = (1/9, 0, 0)", "equivalent_wavevectors": 2, "frequency_cm-1": 15, "speed_km_per_s": 2.8, "lifetime_ps": 46, "percent_of_heat": 3.2}, {"branch": 1, "at": "q = (0, 0, 1/9)", "equivalent_wavevectors": 2, "frequency_cm-1": 14, "speed_km_per_s": 2.7, "lifetime_ps": 46, "percent_of_heat": 3.0}, {"branch": 3, "at": "q = (0, 0, 1/9)", "equivalent_wavevectors": 2, "frequency_cm-1": 24, "speed_km_per_s": 4.3, "lifetime_ps": 16, "percent_of_heat": 2.6}, {"branch": 1, "at": "q = (1/9, 1/5, 1/9)", "equivalent_wavevectors": 8, "frequency_cm-1": 26, "speed_km_per_s": 2.4, "lifetime_ps": 14, "percent_of_heat": 2.5}, {"branch": 2, "at": "q = (1/9, 0, 1/9)", "equivalent_wavevectors": 4, "frequency_cm-1": 20, "speed_km_per_s": 2.6, "lifetime_ps": 22, "percent_of_heat": 2.5}, {"branch": 1, "at": "q = (0, 1/5, 0)", "equivalent_wavevectors": 2, "frequency_cm-1": 18, "speed_km_per_s": 2.7, "lifetime_ps": 27, "percent_of_heat": 2.3}, {"branch": 2, "at": "q = (0, 1/5, 0)", "equivalent_wavevectors": 2, "frequency_cm-1": 19, "speed_km_per_s": 2.7, "lifetime_ps": 26, "percent_of_heat": 2.2}, {"branch": 1, "at": "q = (1/9, 0, 1/9)", "equivalent_wavevectors": 4, "frequency_cm-1": 19, "speed_km_per_s": 2.5, "lifetime_ps": 23, "percent_of_heat": 2.2}], "heat_capacity_weighted_anharmonic_linewidth_percent_of_frequency": 6.5, "cubic_forces_at_classical_thermal_displacements_percent_of_harmonic": 24, "four_phonon_percent_of_heat_carrying_phonons_scattering": 21, "tunnelling_percent_of_conductivity": 31}, "structure": {"cell": {"a": 7.109, "b": 10.06, "c": 7.109}, "sites": [["Sr", "4c", 0.0073, 0.25, 0.0575], ["Sr", "8d", 0.2234, 0.0298, 0.7231], ["Ge", "4c", 0.4804, 0.25, -0.0045], ["O", "4a", 0, 0, 0]], "relaxed_in": "r²SCAN+rVV10", "starting_structure": "a measured one from the Crystallography Open Database"}, "ground_state": {"method": "r²SCAN+rVV10", "program": "dft", "energy_above_hull_meV_per_atom": 0, "magnetic_order": "none"}, "notes_on_the_results": {"notes": ["The conductivity would be 23% higher without four-phonon scattering, and 1% lower in the relaxation-time approximation.", "Our own correction for the longest sound waves, which phono3py's mesh samples poorly, gives 9% of the conductivity.", "At 600 K its phonons are strongly damped. Heat then also shifts their frequencies, which is left out, and can change the value by a third or more.", "A separate calculation of its harmonic spectrum, by frozen waves, found no imaginary mode at its own wavevectors.", "The remaining notes are on the crystal's structure and ground state.", "At its size, the gap in r²SCAN+rVV10 is typically 20 to 40% too narrow, by our tests, and can be under half the real one."]}, "run_times": {"this_property": ["Drawing of randomly displaced supercells: 2 s on 4 vCPUs (Intel Xeon).", "r²SCAN+rVV10 single point, 74 runs: from 10 s (60 atoms, 4 k-points) to 95 s (100 atoms, 12 k-points) on 16 vCPUs, summing to 35 min.", "r²SCAN DFPT permittivity and Born charges with their ground state (20 atoms, 72 k-points, 576-point k-mesh for the density and further k-points of its own for the field's response): 2.1 min on 32 vCPUs (AMD EPYC).", "phono3py and FourPhonon, phonon Boltzmann transport with three-phonon scattering and randomly sampled four-phonon processes, after a fit of force constants to given forces (20 atoms, 405 three-phonon q-points): 4.3 min on 16 vCPUs (AMD EPYC).", "Together these used 12 vCPU-hours."]}}